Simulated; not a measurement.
{"formula": "Rb2ZrS3", "space_group": "Cmcm", "property": "relaxed structure and formation energy", "method": {"name": "r²SCAN+rVV10", "program": "dft", "known_error": "On compounds with a large volume per atom in our tests, it missed measured formation enthalpies by 0.06 eV per atom and volumes by 1.7% on average. Its competing phases and elements may have used any of our builds. Put on one zero, their energies agreed within 0.13 meV per atom in nine of ten, but about one magnetic run in fifty ended in another state."}, "notes": ["A learned potential took the relaxation's first steps, and DFT finished it. No distortion of lower symmetry was looked for, except any that an order of spins or orbitals brings, so the crystal may be unstable against one.", "The hull is built from a list of measured and predicted phases of these elements, in the same method. Most of those were relaxed by a learned potential and then loosely by DFT, which in a few left the potential's cell as it was.", "In our tests the cohesive energies of 22 transition metals missed by 0.4 eV per atom on average, and a compound carries its elements' errors in proportion.", "A label such as S1 counts that element's sites, in the structure's order.", "The formation energy is relative to bcc Rb, ω-Zr (lower in r²SCAN+rVV10 than its usual form) and orthorhombic S₈.", "The gap in r²SCAN+rVV10 is typically 20 to 30% too narrow, by our tests."], "structure": {"cell": {"a": 12.181, "b": 8.785, "c": 6.828}, "sites": [["Rb", "8g", 0.1573, 0.1635, 0.25], ["Zr", "4c", 0, 0.586, 0.25], ["S", "4c", 0, 0.8534, 0.25], ["S", "8e", 0.3595, 0, 0]], "relaxed_in": "r²SCAN+rVV10", "before_relaxation": {"source": "a calculated one, made by putting other elements into a structure from the Materials Project or the Crystallography Open Database and relaxing it with the learned potential PET-OMat", "space_group": "Cmcm", "cell": {"a": 12.476, "b": 8.895, "c": 6.894}, "sites": [["Rb", "8g", 0.1592, 0.1605, 0.25], ["Zr", "4c", 0, 0.5852, 0.25], ["S", "4c", 0, 0.8501, 0.25], ["S", "8e", 0.3625, 0, 0]]}}, "values": {"formation_energy_eV_per_atom": -1.735, "energy_above_hull_meV_per_atom": 0, "cohesive_energy_eV_per_atom": 4.55, "band_gap_eV": 2.04, "gap_is_direct": true, "least_direct_gap_eV": 2.04, "density_g_per_cm3": 3.26, "volume_Å3_per_atom": 30.44, "magnetic_order": "none", "dimensions_of_bonding": 3, "is_polar": false, "nearest_neighbours_Å": {"Zr–S": 2.35, "Rb–S": 3.32}, "neighbours": {"Rb": "7 S (5 at 3.32 to 3.42 and 2 at 3.92 Å) and 1 Rb at 3.83 Å [1 more S at 4.49 Å]", "Zr": "5 S (1 at 2.35 and 4 at 2.53 Å) [ZrS₅ square pyramid]", "S1": "1 Zr at 2.35 Å and 6 Rb (2 at 3.33 and 4 at 3.92 Å)", "S2": "2 Zr at 2.53 Å (95° apart) and 4 Rb (2 at 3.32 and 2 at 3.42 Å)"}, "shortest_distances_of_other_pairs_Å": {"Zr–Zr": 3.73}, "lowest_mixture_of_other_formulas": [{"formula": "Rb4ZrS4", "space_group": "P-43n", "share_of_atoms": 0.562, "formation_energy_eV_per_atom": -1.603, "structure_is_by_analogy": true}, {"formula": "RbZr2S4", "space_group": "P2/m", "share_of_atoms": 0.292, "formation_energy_eV_per_atom": -1.843, "structure_is_by_analogy": true}, {"formula": "Rb2ZrS4", "space_group": "Pbca", "share_of_atoms": 0.146, "formation_energy_eV_per_atom": -1.526, "structure_is_from": "the Materials Project"}], "energy_above_that_mixture_meV_per_atom": -73}, "notes_on_the_results": {"notes": ["Through its 5 S, Zr shares edges with 2 Zr. That count leaves out Rb.", "Another structure of this formula, one from Alexandria in space group C2/c, is level with the crystal, and has nearly the same volume.", "No moments survive from a start with parallel spins.", "The band gap is direct, at the zone-boundary point k = (1, 0, 0). Here k is in the reciprocal axes of the conventional cell."]}, "run_times": {"relaxation_and_ground_state": ["r²SCAN+rVV10 single point, 2 runs (12 atoms): 11 s (36 k-points, spin-polarised) and 32 s (120 k-points) on 4 vCPUs.", "r²SCAN+rVV10 relaxation (12 atoms, 36 k-points, 6 steps): 5 s on 16 vCPUs (AMD EPYC).", "r²SCAN+rVV10 single point with band energies (12 atoms, 36 k-points, bands at 58 k-points): 8 s on 16 vCPUs (AMD EPYC).", "r²SCAN+rVV10 single point with band energies (12 atoms, 36 k-points, bands at 4 k-points): 10 s on 4 vCPUs (Intel Xeon 6975P-C).", "Together these used 7.0 vCPU-minutes."]}}